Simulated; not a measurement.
{"formula": "Ti2VAu", "space_group": "P4_2/mmc", "property": "phonon-limited electrical resistivity", "method": {"name": "An attempt at harmonic phonons and their coupling to each spin's electrons by linear response in PBEsol, without spin–orbit coupling, and then at the Boltzmann equation with the spins held as they came out, whose result our own script scales to the converged plasma energies", "program": "dft"}, "notes": ["Its metals are perfectly ordered here, and a real alloy of them may not be. The resistivity is the ordered model's. Scattering by disorder is left out, and can far outweigh the phonons', so the disordered alloy's may be many times higher.", "Magnons and disorder of the spins are left out. They add to the resistivity and mix the two spins' currents, the more so the nearer the ordering temperature is, which isn't calculated here. Spin–orbit coupling, which mixes the spins, is left out too, and may matter with Au.", "These numbers are for spins that are held in order, which can itself make directions differ. If the real crystal orders only below 300 K, or not at all, then at 300 K its current isn't polarised, and any disordered moments may scatter more than the phonons do.", "It's in PBEsol since we don't run r²SCAN's linear response on magnets.", "The remaining notes are on the crystal's structure and ground state.", "r²SCAN can give a metal moments that are too large, or that the real one lacks, and can choose the wrong order."], "caution": "Some of these results are doubtful; see the notes after them.", "structure": {"cell": {"a": 5.025, "c": 5.034}, "sites": [["Ti", "4j", 0.2514, 0, 0], ["V", "2f", 0.5, 0.5, 0.25], ["Au", "2c", 0, 0.5, 0]], "relaxed_in": "r²SCAN", "starting_structure": "a calculated one from the Open Quantum Materials Database"}, "values": {"resistivity_300K_microohm_cm": null}, "ground_state": {"method": "r²SCAN", "program": "dft", "energy_above_hull_meV_per_atom": 0, "magnetic_order": "antiferromagnetic"}, "notes_on_the_results": {"notes": ["No value is given. PBEsol loses or turns 77% of its moments, so the response would be of another state than the ground state's. Either state may be the real one.", "Its moments change by 33% with the smearing and k-points of the linear response, so they are too fragile for it. Its Fermi surface has features that are too fine for the mesh. The run's numbers follow all the same. They may be far off.", "The DFT code relaxed the crystal again in PBEsol, starting from the ground state's magnetic order, where its volume is 4.0% smaller. The moments within its atoms' spheres are 77% below the ground state's. Linear response gave its harmonic phonons and their coupling to each spin's electrons, on a mesh that stands for a supercell 15 Å wide.", "With the spins held as they came out, the Boltzmann equation gives a perfect crystal 49.0 μΩ cm from phonons at 300 K, as the inverse of its mean conductivity. It is 40.8 in the plane of a and b, and 82.3 along c. The mean free path, weighted by the current, comes out at 4.37 nm, far over the 1.44 that λ_tr and the carriers' speeds give, so it isn't among the values. A few carriers with next to nowhere to scatter to probably swamp its mean, and may make the resistivity too low. The main carriers' path is so short that a real crystal's resistivity would begin to saturate.", "Carriers, in PBEsol: those of each spin have a plasma energy of 2.06 eV and 0.56 states per eV per atom, with λ = 0.72 and λ_tr = 0.63. λ_tr counts each collision by how much it turns the current.", "The two spins conduct alike along every direction, so the current isn't polarised.", "By Drude's formula, the resistivity is scaled from the plasma energies on the Fermi surface's mesh to the converged ones. On half as many points along each axis of that mesh, it differs by up to 3%. For a spin that carries much of the current, the density of states on the mesh for the Fermi surface is 25% above the converged one, so λ is probably about as much too high. The phonons' own mesh wasn't refined. The phonons were calculated directly at none of the wavevectors that would double the primitive cell, so an instability there could be missed."], "on_the_method": {"known_error": "It leaves out magnons and disorder of the spins, and in our tests it gave 0.24 to 0.79 times the measured resistivities of seven magnets that are ordered at 300 K, and Fe's current a polarisation of 21%, against 77% measured in a film (arXiv:2412.20531). Those runs had passed the checks that this one failed."}}, "run_times": {"this_property": ["PBEsol single point, 2 runs (8 atoms, spin-polarised): 11 s (5×5×5 k-mesh) and 39 s (686 k-points) on 4 vCPUs (Intel Xeon).", "PBEsol relaxation (8 atoms, 288 k-points, spin-polarised, 7 steps): 54 s on 4 vCPUs (Intel Xeon).", "PBEsol DFPT electron–phonon coupling with its ground state and Boltzmann resistivity (8 atoms, 6×6×6 k-mesh, 3×3×3 q-mesh, 18×18×18 fine k- and q-mesh, spin-polarised): 31 min on 60 vCPUs (Intel Xeon).", "Together these used 31 vCPU-hours."]}}